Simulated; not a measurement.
{"film": "amorphous In₂O₃ (in cells of 150 atoms)", "defect": "one H in an oxygen vacancy", "series": "Single H atoms in oxygen vacancies in amorphous In₂O₃ (in cells of 150 atoms), from site to site", "method": "Plane-wave PAW DFT in our DFT code, at the one k-point (¼, ¼, ¼) and at the film's own fixed lattice. r²SCAN found the structures, with the middle of a smooth cutoff at 330 eV in the searches and then at 540 eV. HSE06, DD-PBE0 and HISS are single points at those structures, at 510 eV. DD-PBE0 has 1/ε∞ = 0.238 of exact exchange, by the film's calculated ε∞, and HISS is a double range-separated hybrid. An even number of electrons was relaxed without spin, and then tested for a lower magnetic state in r²SCAN, but in the hybrids only at saddles with a narrow gap. \"HSE06, relaxed\" is no single point, but has each structure converged again in HSE06. At each charge DFT relaxed starting structures about the site, and for a full shell that stayed there a learned potential proposed more. The lowest form at the site was taken, which needn't be the lowest in the cell. Where hops were searched, it then settled, step by step, into any lower minimum that it reaches with its electrons kept, either over less than 0.2 eV or, if that minimum is no hop away, by a way no higher than its lowest hop. Values are for the settled form unless they say otherwise. Only forms with the H on metal were searched, and a hydroxyl beside trapped electrons may lie lower, as one did by 1.1 eV in r²SCAN in a cell of amorphous SnO₂. Further electrons count as the defect's if a metal within 4.2 Å of the H has a good share of them, so their trap may be a new bond beside it. Some starts at −1 moved metals, an O or the H by 1 to 3 Å to make room for one, and how fast such a form arises is unknown. The learned potential followed up only the first round of those starts, and only where that gave a new or lower form. A formation energy has the Fermi level at the conduction edge, counts O from ½O₂ and H from ½H₂ at rest, and has Kumagai and Oba's correction for a charge's images. A level (q/q′) is the Fermi level at which those charges tie. Levels are counted from the same method's conduction edge in the perfect cell, with its atoms at rest, so a negative one is in the gap and a positive one in the band. That edge is at Γ, from a 2×2×2 mesh. Electrons that spread over more than a quarter of the atoms are the band's, and give no value. Atoms' shares and charges, lengths and harmonic wavenumbers are r²SCAN's. A free energy adds the ideal gas and three modes for each atom that comes or goes, and no other change in the film's vibrations or edges. To see whether the glass itself had relaxed, each full shell's form was undone, with any missing O put back in the best of up to 25 holes. A form one hop away wasn't, and may include such a gain. It's the end of one of the lowest few hops, and others may end lower. A metal counts as bonded to O and to H within 2.65 and 2.45 Å for In. A bond to O is broken or made if it passes that by 0.15 Å on both sides. Coordinates are in Å from the O, the vacant site, the H or the middle of two H.", "film's_making": "The film is modelled by 6 cubic and periodic cells of 150 atoms, with no surface and no hydrogen of their own. They're fully oxidised (In at +3), so no cation dopes them, and they have no carriers. A learned potential cooled each from a melt, at 30 K/ps from 1,900 to 700 K, at no pressure. 6 more of this film's cells were dropped for beginning to crystallise. r²SCAN relaxed the cells to zero pressure, though a cube keeps a shear stress, mostly of 1 to 2 GPa, and aged them: it put a vacancy (neutral, and +2) or a proton at each O, or a hydride beside each metal atom, relaxed, undid that and relaxed again, and kept forms that were over 0.04 eV lower with no O–O or metal–metal bond. A wider search can still find lower ones. A sputtered or ALD film isn't made so, and its structure may differ.", "known_errors": "A random sample of defects was repeated, across some tens of amorphous oxides of In or Sn with various other cations. At the same structures, 34 r²SCAN levels differed in VASP by 0.03 eV, and 70 formation energies by 0.05 (root mean squares; 2 and 4% of the gap). From each method's conduction edge, 136 levels lay on average 0.53 eV higher in r²SCAN than in the RPA with G₀W₀'s edge, and 0.38 higher in HSE06 (20 and 14% of G₀W₀'s gap). DD-PBE0's and HISS's differed from the RPA's by 2 and 4% of it (root mean squares), though their gaps are 19 and 23% wider. None of those was a one-electron level, or that of a hydroxyl's own search. The following tests are of the same methods in amorphous In–Ga–Zn oxides, and not in this film. At 34 sites r²SCAN's search was repeated with twice the effort and another seed. Of their 60 forms, 49 kept their energy within 0.05 eV. Seven came out lower, by up to 0.4 eV (about 30% of r²SCAN's gap), and four higher, by up to 0.75. Forms in five compositions were relaxed again in cells eight times as large, in r²SCAN at the lower cutoff and with no new search. Some bare vacancies then gave their electrons to the band, and fell by 0.4 to 1.5 eV (30% of r²SCAN's gap or more), so the small cell can hold forms that a film wouldn't. They were all three neutral ones whose filled level lay within 0.3 eV of the conduction edge, three of 13 from there to 0.7, and seven of nine at +1 within 0.6, but none of 13 deeper forms. With electrons kept at the defect, 39 levels moved by 0.05 eV (root mean square; 4% of that gap), and 81 formation energies by 0.06, but 20 others, in which more than five atoms move over 0.5 Å, by 0.18 (15%). Those tests were made before starts that rearrange the film were added at −1. With about twice the starts, that form's energy then stayed within 0.05 eV at 11 of 16 sites, fell at two, by up to 0.7 eV (about half of r²SCAN's gap), and rose at three, by up to 0.5. In cells eight times as large, 20 forms with two electrons trapped beside one H were relaxed again too. Five of the nine whose filled level lay over r²SCAN's conduction edge or within 0.3 eV of it gave them to the band, but none of 11 deeper ones. With their electrons kept, their levels moved by 0.05 eV (root mean square; 3% of r²SCAN's gap).", "lab_check": "Nothing that this method gives for defects in this film has been checked against measurements. Against six measured amorphous oxides with Sn or Mg, HSE06's gaps were on average 31% too narrow, and HISS's and DD-PBE0's 12 and 15% off (root mean squares). What follows is of the same method in oxides of In, Ga and Zn alone. We found no measured thermodynamic level or formation energy of this defect in an amorphous film, so those and their trends with composition are unchecked. In crystalline ZnO, r²SCAN makes H on an O site a shallow donor, as is observed. Five of hydrogen's harmonic wavenumbers in crystalline ZnO and In₂O₃ were 5.3% from measured ones in r²SCAN (root mean square, with the stretches' anharmonicity taken out), which just misses our bar of 5%. This defect's two were 8% low and 5% high. HSE06's gap of amorphous InGaZnO₄ is 21% under measured ones, and DD-PBE0's and HISS's are 8 to 9% over.", "cell": {"atoms": "In60 O90", "side_Å": 12.58, "film's_density_g/cm³": 7.01}, "site": "cell 4, site 148 (In4), an O that was chosen at random, apart from its cell's others", "that_O_in_the_perfect_film": {"its_metals_(and_how_many_O_each_has)": "In at 2.06 Å (6 O), In at 2.13 Å (6 O), In at 2.17 Å (6 O), In at 2.18 Å (6 O)", "Bader_charge_e": -1.28, "electron's_potential_energy_over_the_mean_at_O_eV": 0.17, "atoms_within_3.5_Å_xyz": "O 0.00 0.00 0.00; In -0.28 1.84 -0.89; In -1.46 0.14 1.55; In -0.73 -1.35 -1.54; In 2.04 -0.72 -0.27; O 0.97 -2.38 0.46; O -2.22 -1.41 0.12; O 1.96 1.43 -1.11; O -2.00 2.02 0.43; O -1.17 0.75 -2.57; O 1.44 -1.23 -2.31; O 2.83 0.20 1.42; O -0.44 1.43 2.91; O -0.94 -1.64 2.68; O 0.61 3.26 0.66; In 2.51 2.29 0.83"}, "cell's_gap_eV": {"r²SCAN": 1.0, "HSE06": 1.93, "DD-PBE0": 2.51, "HISS": 2.87, "HSE06, relaxed": 1.99}, "calculated_static_permittivity_in_the_correction": 16.6, "charges": [{"charge": "+1", "starting_structures": "26", "hydrogen_is": "H on metal", "hydrogen": [{"nearest_O_Å": 2.539, "its_metals": "In at 1.94 Å (5 O), In at 2.03 Å (5 O), In at 2.40 Å (5 O)", "Bader_charge_e": -0.5}], "from_the_chosen_site_Å": 0.27, "film's_change": {"furthest_move": "O by 0.21 Å"}, "atoms_within_3.5_Å_xyz": "H 0.00 0.00 0.00; In -0.27 1.62 -1.02; In -1.48 0.02 1.40; In 2.15 -0.93 -0.52; In -0.69 -1.60 -1.83; O -2.04 -1.50 -0.12; O 1.88 1.19 -1.24; O 0.85 -2.41 0.20; O -2.00 1.83 0.23; O -1.12 0.48 -2.66; O -0.40 1.28 2.71; O 2.78 -0.02 1.23; O 0.61 3.08 0.48; O -0.91 -1.78 2.48; O 1.43 -1.40 -2.48; In 2.50 2.10 0.67", "H's_wavenumbers_cm⁻¹": [1247, 1064, 622], "formation_energy_eV": {"r²SCAN": 2.26, "HSE06": 2.22, "DD-PBE0": 2.48, "HISS": 2.94, "HSE06, relaxed": 2.25}, "of_which_the_images'_correction_in_r²SCAN_eV": 0.09, "to_add_for_a_free_energy_eV": {"for its H, against 0.05 bar of H₂": {"100 °C": 0.3, "250 °C": 0.42}, "note": "Those two gases can't be in equilibrium together. In H₂, water sets a far lower potential for O, which wasn't calculated."}}, {"charge": "0", "starting_structures": "5, of which 5 gave electrons to the conduction band", "no_form": "r²SCAN found none here, and the hybrids weren't tried."}, {"charge": "−1", "starting_structures": "103, of which 80 gave electrons to the conduction band and 1 went to another place or bonding", "hydrogen_is": "H on metal", "hydrogen": [{"nearest_O_Å": 2.657, "its_metals": "In at 1.83 Å (4 O), In at 2.32 Å (5 O)", "Bader_charge_e": -0.47}], "trapped_electrons": {"of_the_highest_filled_level": "In with 4 O has 28% (and gains 0.85 e), In with 4 O has 5% (and gains 0.26 e)", "closest_of_those_metals": "In–In at 3.44 Å, against 3.24 in the perfect film"}, "from_the_chosen_site_Å": 0.33, "film's_change": {"furthest_move": "O by 3.04 Å", "move_over_0.5_Å": "5 O and 3 In", "bonds_broken": "7 In–O", "bonds_made": "7 In–O"}, "atoms_within_3.5_Å_xyz": "H 0.00 0.00 0.00; In -0.41 1.53 -0.92; In -1.57 -0.08 1.71; In -0.87 -1.72 -1.52; O 0.48 -2.57 0.46; O -2.21 -1.50 0.15; O -2.04 1.72 0.59; O 2.54 -0.25 1.09; In 2.20 -1.69 -0.39; O -1.28 0.25 -2.49; O 1.16 -1.61 -2.22; O 0.55 2.91 0.56; In 2.32 1.84 0.98; O -0.31 1.18 2.88; O -1.05 -1.90 2.73", "H's_wavenumbers_cm⁻¹": [1410, 720, 653], "trapped_electrons'_Kohn–Sham_level_eV": {"r²SCAN": 0.34, "HSE06": -0.01, "DD-PBE0": -0.57, "HISS": -0.4, "HSE06, relaxed": -0.15}, "formation_energy_eV": {"r²SCAN": 5.96, "HSE06": 5.72, "DD-PBE0": 5.46, "HISS": 5.94, "HSE06, relaxed": 5.65}, "of_which_the_images'_correction_in_r²SCAN_eV": 0.03, "to_add_for_a_free_energy_eV": {"note": "Those two gases can't be in equilibrium together. In H₂, water sets a far lower potential for O, which wasn't calculated."}}], "level_(+1/−1)_from_the_conduction_edge_eV": {"r²SCAN": 1.85, "HSE06": 1.75, "DD-PBE0": 1.49, "HISS": 1.5, "HSE06, relaxed": 1.7}, "stable_charge_at_the_conduction_edge,_before_any_hop": {"r²SCAN": "+1", "HSE06": "+1", "DD-PBE0": "+1", "HISS": "+1", "HSE06, relaxed": "+1"}, "those_methods_agree_on_it": true, "formation_energy_of_this_site's_vacancy_with_no_H,_before_any_settling_elsewhere,_by_charge_eV": {"+2": {"r²SCAN": 1.58, "HSE06": 1.68, "DD-PBE0": 2.19, "HISS": 2.9, "HSE06, relaxed": 1.7}}, "energy_of_filling_it_from_H₂,_for_each_H,_with_electrons_at_the_conduction_edge_eV": {"from charge +2 to +1": {"r²SCAN": 0.68, "HSE06": 0.54, "DD-PBE0": 0.29, "HISS": 0.04, "HSE06, relaxed": 0.55}}, "notes": ["At charge −1, in r²SCAN, HSE06 and relaxed HSE06, the highest filled level lies over the conduction edge or within 0.3 eV of it, so in a larger cell the band may take its electrons.", "At charge −1, the film doesn't go back once the defect is undone, but in r²SCAN stays 1.46 eV over where it began."], "note_on_the_runs": "A run of rough relaxations has up to four, with the time of all and the steps of the longest.", "run_times": ["rough r²SCAN relaxations of a search, in our DFT code, 64 runs (150 atoms): 67 to 2,222 s each on 4 vCPUs (AMD EPYC, AMD EPYC 9755, Intel Xeon).", "relaxations with a learned potential, and not DFT, 2 runs (150 atoms): 6 s each on one shared H100.", "r²SCAN relaxation and single point, in our DFT code, 5 runs (150 atoms): 210 to 445 s each on 8 vCPUs (AMD EPYC 9755, Intel Xeon).", "single points in HSE06, DD-PBE0, HISS, with the search for lower states, in our DFT code, 2 runs (150 atoms): 885 to 1,759 s each on 16 vCPUs (AMD EPYC, Intel Xeon).", "HSE06 relaxation and single point, in our DFT code, 2 runs (150 atoms): 356 to 948 s each on 16 vCPUs (AMD EPYC, Intel Xeon).", "r²SCAN force constants by finite differences, in our DFT code, 3 runs (150 atoms): 125 to 229 s each on 8 vCPUs (AMD EPYC, AMD EPYC 9755).", "single points in HSE06, DD-PBE0, HISS, with the search for lower states, in our DFT code, 2 runs (150 atoms): 33 to 50 s each on one H100.", "HSE06 relaxation and single point, in our DFT code, 2 runs (150 atoms): 20 to 21 s each on one H100.", "the molecule O₂ in each method, in our DFT code (2 atoms): 202 s on 8 vCPUs (AMD EPYC).", "the molecule H₂ in each method, in our DFT code (2 atoms): 105 s on 8 vCPUs (AMD EPYC).", "single points in r²SCAN, HSE06, DD-PBE0, HISS, with the search for lower states, in our DFT code (150 atoms): 2,304 s on 32 vCPUs (AMD EPYC).", "single points in HSE06, with the search for lower states, in our DFT code (150 atoms): 655 s on 32 vCPUs (AMD EPYC)."]}